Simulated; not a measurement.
{"formula": "LaAgOTe", "space_group": "P4/nmm", "property": "Seebeck coefficient against doping and temperature", "of": {"carriers": "electrons"}, "method": {"name": "Boltzmann equation at a constant relaxation time, on r²SCAN's bands with spin–orbit coupling", "program": "The DFT code and BoltzTraP2 26.3.1", "known_error": "In our only tests with gaps over 1 eV in r²SCAN, on three oxides and TiCoSb, whose gaps reach 2.2 eV, it fell short of all 14 measured coefficients, typically by a third."}, "notes": ["BoltzTraP2 interpolated the bands from 202 k-points that symmetry leaves distinct, and misses further points near the edges by about 1 meV.", "Each mass is that of one parabolic band with as many electrons and the same conductivity or Seebeck coefficient.", "The values without an axis are for grains of all orientations side by side.", "While one sign of carrier conducts, the coefficient depends on how the relaxation time changes with energy, and not on its length. The second set of values has scattering in proportion to the density of states, which in doped crystals missed measurements by more, nearly always falling short, and sometimes had the wrong sign.", "Doping only moves the Fermi level in the static crystal's bands, which is crude at 10²¹ per cm³. Phonon drag and polarons are left out, and whether the crystal can be so doped or so heated isn't calculated.", "The remaining notes are on the crystal's structure and ground state.", "r²SCAN puts Cu's and Ag's filled d levels too high, so such a compound's gap is typically 0.6 to 1.1 eV too narrow, and can close.", "With spin–orbit coupling a gap in r²SCAN is usually too narrow, so it needn't be nearer the real one than the gap without."], "caution": "Some of these results are doubtful; see the notes after them.", "values": {"net_doping_per_cm3": [1e+18, 1e+19, 1e+20, 1e+21], "seebeck_coefficient_microvolt_per_K": {"300 K": [-664, -466, -269, -99], "600 K": [-746, -548, -351, -164], "900 K": [-790, -592, -394, -200]}, "seebeck_coefficient_with_scattering_by_density_of_states_microvolt_per_K": {"300 K": [-636, -437, -240, -60], "600 K": [-697, -499, -301, -108], "900 K": [-738, -540, -342, -148]}, "seebeck_coefficient_by_axis_microvolt_per_K": {"a": {"300 K": [-663, -465, -269, -100], "600 K": [-750, -552, -355, -170], "900 K": [-800, -601, -404, -211]}, "c": {"300 K": [-665, -466, -269, -98], "600 K": [-743, -544, -347, -158], "900 K": [-781, -582, -384, -188]}}, "conductivity_over_relaxation_time_1e18_per_ohm_m_s": {"300 K": [0.023, 0.23, 2.3, 23], "600 K": [0.022, 0.22, 2.1, 21], "900 K": [0.019, 0.19, 1.8, 17]}, "conductivity_over_relaxation_time_by_axis_1e18_per_ohm_m_s": {"a": {"300 K": [0.017, 0.17, 1.7, 17], "600 K": [0.016, 0.16, 1.6, 15], "900 K": [0.014, 0.14, 1.4, 13]}, "c": {"300 K": [0.035, 0.35, 3.5, 35], "600 K": [0.033, 0.33, 3.3, 31], "900 K": [0.027, 0.27, 2.7, 25]}}, "undoped_seebeck_coefficient_microvolt_per_K": {"900 K": 302}, "undoped_seebeck_coefficient_with_scattering_by_density_of_states_microvolt_per_K": {"900 K": 916}, "undoped_seebeck_coefficient_by_axis_microvolt_per_K": {"a": {"900 K": 587}, "c": {"900 K": -726}}, "undoped_conductivity_over_relaxation_time_1e18_per_ohm_m_s": {"900 K": 0.00017}, "undoped_conductivity_over_relaxation_time_by_axis_1e18_per_ohm_m_s": {"a": {"900 K": 0.0002}, "c": {"900 K": 0.00011}}, "undoped_carriers_of_each_sign_per_cm3": {"900 K": 3000000000000000.0}, "fermi_level_above_the_conduction_band_bottom_eV": {"300 K": [-0.14, -0.08, -0.02, 0.09], "600 K": [-0.33, -0.21, -0.09, 0.06], "900 K": [-0.55, -0.37, -0.19, 0.01]}, "conductivity_mass_in_electron_masses": {"300 K": [1.2, 1.2, 1.2, 1.2], "600 K": [1.3, 1.3, 1.3, 1.4], "900 K": [1.5, 1.5, 1.5, 1.6]}, "seebeck_mass_in_electron_masses": {"300 K": [3.7, 3.7, 3.7, 3.5], "600 K": [3.5, 3.5, 3.5, 3.5], "900 K": [3.3, 3.3, 3.3, 3.2]}, "highest_power_factor_over_relaxation_time_1e10_W_per_m_K2_s": {"300 K": 23, "600 K": 55, "900 K": 70}, "doping_at_that_power_factor_per_cm3": {"300 K": 5e+20, "600 K": 1e+21, "900 K": 1e+21}, "seebeck_coefficient_at_that_power_factor_microvolt_per_K": {"300 K": -136, "600 K": -164, "900 K": -200}, "gap_of_these_bands_eV": 1.79}, "structure": {"origin_choice": 2, "cell": {"a": 4.236, "c": 9.983}, "sites": [["Ag", "2a", 0.75, 0.25, 0], ["La", "2c", 0.25, 0.25, 0.3838], ["O", "2b", 0.75, 0.25, 0.5], ["Te", "2c", 0.25, 0.25, 0.802]], "relaxed_in": "r²SCAN", "starting_structure": "a calculated one, made by putting other elements into a structure from the Materials Project or the Crystallography Open Database and relaxing it with the learned potential PET-OMat"}, "ground_state": {"method": "r²SCAN", "program": "dft", "energy_above_hull_meV_per_atom": 0, "magnetic_order": "none"}, "notes_on_the_results": {"notes": ["The bands have a gap of 1.79 eV, against a gap of 2.02 eV without spin–orbit coupling. r²SCAN puts empty f bands too low and filled ones too high, so these results would be unreliable if the narrow f bands of La lay near a band edge, which this calculation doesn't tell.", "Within 0.3 eV of their bottom, the conduction bands have minima at a point near k = (0.43, 0.35, 0) (one valley), at Γ (one valley, 0.02 eV higher), at a point near k = (0.5, 0.31, 0) (4 valleys, 0.06 eV higher), at a point near k = (0.42, 0, 0.5) (4 valleys, 0.17 eV higher) and further off at other points. Here k is in the reciprocal axes of the conventional cell. Valleys with a barrier of under 15 meV between them count as one.", "The undoped values hang on the gap, and the coefficient above all on the assumption that electrons and holes have the same relaxation time. At 900 K they hold only for a perfect crystal, since a real one's defects can outnumber so few carriers. At 900 K the coefficient can be tens of μV/K off, since the sums count no state over 18 kT from the Fermi level. At 300 and 600 K the gap is too wide for the sums to give them.", "The highest power factor is sought among the dopings of 10¹⁷ to 10²¹ per cm³ that give the coefficient the carriers' own sign, and leave the Fermi level within 0.5 eV of the gap. At 600 and 900 K it is still rising at one of those limits."]}, "run_times": {"this_property": ["r²SCAN+SOC single point with band energies, 3 runs (8 atoms, 64 k-points): from 11 s (bands at 40 k-points) to 31 s (bands at 139 k-points) on 16 vCPUs (Intel Xeon), summing to 65 s.", "BoltzTraP2, band interpolation and Boltzmann transport (8 atoms, 11 bands, 202 irreducible k-points): 4 s on 4 vCPUs (AMD EPYC).", "BoltzTraP2, band interpolation and search for valleys (8 atoms, 11 bands, 202 irreducible k-points): 2 s on 4 vCPUs (AMD EPYC).", "Together these used 18 vCPU-minutes."]}}